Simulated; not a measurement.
{"formula": "Ta5Ga2As", "space_group": "Fmmm", "property": "plasma frequency and Fermi velocity", "method": {"name": "r²SCAN", "program": "The DFT code and BoltzTraP2 26.3.1", "known_error": "In our tests on 28 metals, its plasma frequencies missed the measured ones by 13% in the median and were mostly too high, most of all in the magnets Fe and FeSn, at 1.7 and 2.6 times the measured."}, "notes": ["BoltzTraP2 interpolated the bands from 350 irreducible k-points. The sums over the Fermi surface are at 300 K, without spin–orbit coupling. The plasma frequency is Drude's, unscreened. All electrons are taken to have one mean free path λ, which isn't calculated. Correlations that make electrons heavier are left out."], "values": {"plasma_frequency_eV": 2.89, "rms_fermi_velocity_1e5_m_per_s": 3.01, "resistivity_times_mean_free_path_1e-16_ohm_m2": 19.7, "lowest_plasma_frequency_eV": 2.22, "highest_plasma_frequency_eV": 3.32, "resistivity_times_mean_free_path_along_best_axis_1e-16_ohm_m2": 15.8, "resistivity_times_mean_free_path_along_worst_axis_1e-16_ohm_m2": 28.7}, "structure": {"cell": {"a": 5.137, "b": 14.23, "c": 14.434}, "sites": [["Ta", "8g", 0.2505, 0, 0], ["Ta", "16m", 0, 0.1012, 0.3257], ["Ta", "16m", 0, 0.1783, 0.1008], ["Ga", "8f", 0.25, 0.25, 0.25], ["Ga", "8i", 0, 0, 0.1663], ["As", "8h", 0, 0.3342, 0]], "relaxed_in": "r²SCAN", "starting_structure": "a calculated one, made by putting other elements into a structure from the Materials Project or the Crystallography Open Database and relaxing it with the learned potential PET-OMat"}, "ground_state": {"method": "r²SCAN", "program": "dft", "energy_above_hull_meV_per_atom": 17, "magnetic_order": "none"}, "notes_on_the_results": {"notes": ["The plasma frequency is 3.32 eV along a, 3.01 along b and 2.22 along c, with a root mean square of 2.89. On their own k-mesh, these sums have 0.58 states per eV and atom at the Fermi level.", "The resistivity times λ is 15.8 × 10⁻¹⁶ Ω m² along a, 18.5 along b and 28.7 along c, with a harmonic mean of 19.7."]}, "run_times": {"this_property": ["r²SCAN single point with band energies, 5 runs (16 atoms, 160 k-points): from 18 s (bands at 69 k-points) to 45 s (bands at 320 k-points) on 16 vCPUs (AMD EPYC), summing to 2.4 min.", "BoltzTraP2, band interpolation and Boltzmann transport, 3 runs (16 atoms, 7 bands): from 3 s (69 irreducible k-points) to 3 s (350 irreducible k-points) on 4 vCPUs (Intel Xeon), summing to 9 s.", "Together these used 38 vCPU-minutes."]}}